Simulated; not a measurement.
{"formula": "MoOF4", "space_group": "P2_1/c", "property": "band gap under pressure", "method": {"name": "r²SCAN+rVV10, from cells of slightly less and more volume with the shape and atoms relaxed, at 0 K", "program": "dft", "known_error": "In our tests of r²SCAN on nine mostly stiff crystals without moments, the gap's dE/d ln V was on average 1.0 eV from the measured one and its dE/dP 7 meV per GPa, though a soft crystal's error per GPa can be many times that."}, "notes": ["Its molecules, chains or layers are only weakly bound to one another, so the modulus, and any slope per GPa, is rough.", "The remaining notes are on the crystal's structure and ground state.", "In a wide-gap oxide of Ti, V, Nb, Ta, Mo or W, the gap in r²SCAN+rVV10 is typically 0 to 15% below the measured edge of absorption, by our tests."], "caution": "Some of these results are doubtful; see the notes after them.", "structure": {"cell": {"a": 5.364, "b": 16.391, "c": 7.669, "beta": 92.29}, "sites": [["Mo", "4e", 0.2334, 0.1087, 0.0928], ["Mo", "4e", 0.241, 0.6429, 0.0108], ["O", "4e", 0.0624, 0.6399, 0.8307], ["O", "4e", 0.3853, 0.0717, 0.9277], ["F", "4e", 0.0124, 0.1613, 0.3202], ["F", "4e", 0.0889, 0.582, 0.4723], ["F", "4e", 0.1926, 0.2158, 0.0279], ["F", "4e", 0.2305, 0.5375, 0.0917], ["F", "4e", 0.2496, 0.0241, 0.2503], ["F", "4e", 0.3007, 0.753, 0.0377], ["F", "4e", 0.4505, 0.1271, 0.5757], ["F", "4e", 0.5099, 0.1506, 0.2349]], "relaxed_in": "r²SCAN+rVV10", "starting_structure": "a measured one from the Crystallography Open Database"}, "values": {"gap_slope_with_pressure_meV_per_GPa": -62.1, "gap_slope_with_log_volume_eV": 1.04, "least_direct_gap_slope_with_log_volume_eV": 0.92, "hydrostatic_bulk_modulus_GPa": 16.8}, "ground_state": {"method": "r²SCAN+rVV10", "program": "dft", "energy_above_hull_meV_per_atom": 0, "band_gap_eV": 4.23, "magnetic_order": "none"}, "notes_on_the_results": {"notes": ["With 2% less and more volume (steps of 0.02 in ln V), and the shape and atoms relaxed, the pressure changes by +0.37 and −0.30 GPa, which is a bulk modulus of 16.8 GPa. Each 1% of volume changes a by 0.17%, b by 0.44% and c by 0.39%, and the angles too.", "The r²SCAN+rVV10 gap changes by −21 meV when squeezed and by +20 meV when stretched, so dE/d ln V is 1.04 eV and dE/dP is −62.1 meV per GPa.", "The least direct gap changes by −19 meV when squeezed and by +18 meV when stretched, so its dE/d ln V is 0.92 eV and its dE/dP is −55.0 meV per GPa.", "A slope of under 1 eV in the volume is within the method's error, so even its sign is unsure.", "The remaining notes are on the crystal's structure and ground state.", "Its volume ends 8% smaller than in the measured structure from which it began. The calculation leaves out thermal and zero-point expansion."]}, "run_times": {"this_property": ["r²SCAN+rVV10 relaxation in a fixed cell, 9 runs (48 atoms, 64 k-points): from 35 s (1 step) to 1.7 min (7 steps) on 16 vCPUs, summing to 12 min.", "r²SCAN+rVV10 single point with band energies, 3 runs (48 atoms, 18 k-points, bands at 56 k-points): 29 to 37 s each on 16 vCPUs (AMD EPYC), summing to 96 s.", "Together these used 3.6 vCPU-hours."]}}